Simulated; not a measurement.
{"formula": "LaPd8Au4", "space_group": "I4/mmm", "property": "optical response and colour of a metal", "method": {"name": "r²SCAN", "program": "dft", "known_error": "In our tests on 21 metals, its reflectance near 633 nm missed the measured one by 4 percentage points in the median, but by 19 to 28 in copper, TiN and AuAl₂, and in an earlier test by 38 in VN."}, "notes": ["The spectrum is that of independent particles, without local fields or spin–orbit coupling. The free electrons' damping isn't calculated, but taken as 0.1 eV. The transitions between bands are smeared by 0.1 eV, and their lifetimes, which would smooth peaks and dips, are left out.", "A reflectance is a flat surface's at normal incidence, and the colour is that of its mirror reflection in daylight. They and ε are means over polarisations. The film is free-standing and has that mean ε, and the sunlight is AM1.5G. The sphere is far smaller than the wavelength, and a value for a range is a mean over photon energy. The dip is the lowest clear local minimum from 390 to 750 nm, and its place is only rough.", "r²SCAN puts the filled d bands of Au too high, so any transitions from them begin too low, in a true metal by some tenths of an eV. r²SCAN misplaces the f levels of La, so the transitions from or to them are unreliable.", "The lowest plasmon is taken as the first energy at which ε₁ rises through zero with an ε₂ under 2, or under 5 if that zero is sharp. The strongest peak of energy loss can lie far higher."], "values": {"unscreened_plasma_energy_of_free_electrons_eV": 3.55, "least_unscreened_plasma_energy_over_polarisations_eV": 3.3, "polarisation_of_plasmon_and_onset": "along c", "lowest_plasmon_eV": 7.32, "interband_onset_eV": null, "reflectance_percent": {"450 nm": 51, "550 nm": 55, "633 nm": 56, "650 nm": 56}, "permittivity_at_633_nm": {"ε1": -0.7, "ε2": 21}, "dip_in_reflectance": {"wavelength_nm": 430, "reflectance_percent": 51}, "interband_ε2": {"0.5 eV": 65, "0.75 eV": 41, "1 eV": 34, "1.25 eV": 28, "1.5 eV": 25, "2 eV": 20, "3 eV": 15, "5 eV": 4.8}, "plasmonic_quality_−ε1/ε2_at_633_nm": 0.03, "colour_CIELAB": {"L*": 79, "a*": -1, "b*": 3, "C*": 4}, "sunlight_absorbed_by_an_opaque_piece_percent": 40, "daylight_through_a_10_nm_film_percent": 23, "width_of_hyperbolic_range_eV": 0.0, "absorption_of_a_small_sphere_in_water_um2_per_um3": {"400 to 700 nm": 15, "700 to 1350 nm": 5.3}, "mean_interband_ε2_from_800_to_2500_nm": 37}, "structure": {"cell": {"a": 9.199, "c": 5.398}, "sites": [["La", "2a", 0, 0, 0], ["Pd", "8i", 0.351, 0, 0], ["Pd", "8j", 0.2827, 0.5, 0], ["Au", "8f", 0.25, 0.25, 0.25]], "relaxed_in": "r²SCAN", "starting_structure": "a calculated one from the Alexandria database"}, "ground_state": {"method": "r²SCAN", "program": "dft", "energy_above_hull_meV_per_atom": 55, "magnetic_order": "none"}, "notes_on_the_results": {"notes": ["The free electrons' plasma energy is 3.55 eV (3.3 across c and 4.0 along c). The plasmon is given for light polarised along c, where the crystal conducts best. That polarisation's ε₁ first rises through zero at 1.25 eV, but with an ε₂ of 22 that is too damped to count as a plasmon. The lowest zero that is sharp, or has little loss, is the plasmon at 7.32 eV. By axis, the lowest plasmons are: none under 8 eV (a zero at 6.48 eV is too damped) across c and 7.32 eV (a zero at 1.25 eV is too damped) along c.", "For light polarised along c, the ε₂ of the transitions between bands is already over 1 at 0.3 eV, the lowest energy that is looked at, so no onset is given. A clear window, in which it stays under 1 just above the plasmon, is looked for only where the plasmon lies under 5 eV.", "At 633 nm, by axis, ε is −3.5 + 20i across c and 4.8 + 22i along c. Depending on the polarisation, it reflects 57% across c and 52% along c, a contrast of 5 points.", "The absorption of a small sphere of it in water has no strong, clear peak between 0.5 and 5 eV, but rises to 106 μm² per μm³ by 5 eV. The sphere's plasmon needs ε₁ near −3.5 and a small ε₂.", "From 1.25 eV to 2.31 eV, ε₁ is negative for one polarisation and positive for another, and that is the widest of several such stretches. But to count as hyperbolic it has to be larger in size than ε₂ in both, and no such range is 0.05 eV wide. Within that stretch it comes nearest at 1.77 eV, where ε is −5.1 + 21i across c and 5.0 + 21i along c."]}, "run_times": {"this_property": ["r²SCAN single point with independent-particle optics (13 atoms, 256 k-points, 128-point k-mesh for the optics, 237 bands, k·p interpolation between the k-points): 4.8 min on 4 vCPUs (Intel Xeon)."]}}